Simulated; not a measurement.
{"series": "Guests making the same hops into vacancies of amorphous TiSi, in which only the guest changes", "guest": "Hf", "host": "amorphous TiSi", "what": "One Hf atom on a site of Ti, hopping into a vacancy of that site's element beside it. A real glass needn't diffuse by vacancies, which can close up, above all when it's warm.", "method": "Plane-wave PAW DFT in our DFT code, in neutral cells at the host's own lattice, with a Gaussian smearing of 0.1 eV and no vibrational terms. r²SCAN relaxed the atoms to about 0.025 eV/Å, and ran climbing-image elastic bands to 0.06, at the one k-point (¼, ¼, ¼) and without the program's default test that a top has only one unstable direction. Its energies are single points with a search for lower electronic states, on a shifted 2×2×2 mesh, with a smooth cutoff centred on 510 eV, and are extrapolated to no smearing. PBEsol and RPBE have the same structures, scaled to the host's volume in that functional, with no relaxation or search of their own, so a very low barrier can come out negative. They start from r²SCAN's state, or for a foreign guest from V to Ni afresh, with a moment on it.", "search": "The learned potential PET-MAD-S 1.6 tried 24 random vacancies, each with up to three of its nearest like atoms. 23 stayed open at both ends of a hop with a barrier, and each took its easiest such hop. r²SCAN ran 12 of them for the host's own atom, and these are among those that it confirmed. So they aren't a fair sample of all its sites, and probably favour that atom over a guest. A guest starts from that atom's band. The potential also relaxed three bowed paths for it, and r²SCAN ran the lowest that went another way, if that was about as low. Other neighbours' hops, and the vacancy's way back round the guest, weren't tried.", "definitions": "The substitution energy is that of exchanging a host atom for the guest, with both elements as reservoirs. It and the binding count from any lower state to which the host relaxed once its atom was put back (host_settled_by_eV). A vacancy's formation energy is against its own element too. The binding is positive where the guest makes the vacancy cheaper to form. The barrier is the path's top over its start. The activation over the host's own atom is the guest's barrier, less that atom's on the same hop and less the binding. An element's reference is its crystal, relaxed in each functional: hexagonal close-packed Hf; hexagonal close-packed Ti. A rate is (kT/h) exp(−barrier/kT), with that prefactor assumed, for a guest that is already at the start. It ignores the hop back, and so is no rate of diffusion. Neighbours lie within 0.45 Å of the sum of the two covalent radii. Charges and volumes are Bader's, and are null where the program warned of unstable basins at or beside the guest, and for Be, whose charges proved erratic. Moments are Hirshfeld's, and in a host that is otherwise no magnet a small one on the cell alone may be an artefact. atoms_near lists those within 3.6 Å of the guest, by their x, y and z from it in Å. band is at the one k-point, and gives each image's distance of the guest from its start in Å, and its energy in eV. Of the other bands, an unfinished one was usually stopped as too high, so its top is no saddle, and one to no well ends under 0.05 eV below its top. band's_warnings are the program's own codes. estimated_change_at_a_relaxed_volume_eV comes from the pressures and the bulk modulus, and isn't included in any value.", "lab_check": "This sort of host hasn't been checked. In metallic glasses, changes between guests in the main method's mean activation over the host's own atom missed those in measured activation energies of diffusion by 105% of their size.", "known_errors": "Sites differ, and one guest's barriers in one host scatter by a median 60% of their mean. A missed path leaves a barrier too high. Twice as many bowed paths from another seed moved 48 barriers by a mean of 0.000 eV (0.0% of their mean size). Going from the one k-point to the mesh moved 1309 barriers of voids and vacancies by a mean of 0.05 eV (5% of their mean size), and a 3×3×3 mesh then moved 16 voids' barriers by a mean of 0.02 eV (1% of their mean size). VASP's r²SCAN, on the same structures, differed from 23 barriers by a mean of 0.005 eV (0.5% of their mean size). The test of a top's order left 13 voids' barriers unchanged, 12 of them in metallic glasses. Three more, in trial cells of nitrides, gave no comparison, as the repeat found a lower start. No larger cell was tried.", "the_host": {"cells": "3 periodic cells with no surface, chosen from four or five for a low energy and no strong Bragg peak, though so small a cell can be partly ordered or demixed. Learned potentials quenched them from the melt (NEP89, under 1 GPa, at about 2, 10 and 30 K/ps). The learned PET-MAD-S 1.6 annealed each briefly and kept whichever of 450 or more local disturbances, swaps of unlike atoms among them, lowered it, and r²SCAN relaxed it to about zero stress. Such a glass can still settle further, and a deposited film can be more porous, less pure or crystalline.", "atoms_in_a_cell": {"Si": 54, "Ti": 54}, "in_r²SCAN_without_spin": {"density_g_cm3": 4.21, "one_cell's_rough_bulk_modulus_GPa": 140, "states_at_the_Fermi_level_per_eV_and_atom": 0.58, "mean_Bader_charges_e": {"Si": -1.16, "Ti": 1.16}}}, "over_the_hops": {"on_Ti_sites": {"substitution_energy_eV": {"count": 4, "mean": {"r²SCAN": 0.05, "PBEsol": 0.03, "RPBE": 0.05}, "r²SCAN's_range": [-0.29, 0.26], "r²SCAN's_standard_error": 0.12, "methods'_agreement_beyond_0.05_eV": {"on_each_member's_sign": {"agree": 3, "disagree": 0, "too_close_to_tell": 1}, "on_each_pair's_order": {"agree": 6, "disagree": 0}}}, "binding_to_the_vacancy_eV": {"count": 3, "mean": {"r²SCAN": 0.14, "PBEsol": 0.14, "RPBE": 0.13}, "r²SCAN's_range": [0.08, 0.2], "r²SCAN's_standard_error": 0.03, "methods'_agreement_beyond_0.05_eV": {"on_each_member's_sign": {"agree": 3, "disagree": 0}, "on_each_pair's_order": {"agree": 2, "disagree": 0, "too_close_to_tell": 1}}}, "barrier_eV": {"count": 4, "mean": {"r²SCAN": 1.05, "PBEsol": 1.04, "RPBE": 0.96}, "r²SCAN's_range": [0.88, 1.19], "r²SCAN's_standard_error": 0.08, "methods'_agreement_beyond_0.05_eV": {"on_each_member's_sign": {"agree": 4, "disagree": 0}, "on_each_pair's_order": {"agree": 4, "disagree": 0, "too_close_to_tell": 2}}}, "activation_over_the_host's_own_atom_eV": {"count": 3, "mean": {"r²SCAN": -0.04, "PBEsol": -0.05, "RPBE": -0.04}, "r²SCAN's_range": [-0.09, 0.02], "r²SCAN's_standard_error": 0.03, "methods'_agreement_beyond_0.05_eV": {"on_each_member's_sign": {"agree": 1, "disagree": 0, "too_close_to_tell": 2}, "on_each_pair's_order": {"agree": 1, "disagree": 0, "too_close_to_tell": 2}}}}}, "hops": [{"hop": 1, "cell": 1, "between_sites_of": "Ti", "barrier_eV": {"r²SCAN": 0.88, "PBEsol": 0.9, "RPBE": 0.77}, "end_over_start_eV": {"r²SCAN": -0.73, "PBEsol": -0.62, "RPBE": -0.66}, "substitution_energy_eV": {"r²SCAN": 0.06, "PBEsol": 0.02, "RPBE": 0.05}, "binding_to_the_vacancy_eV": {"r²SCAN": 0.14, "PBEsol": 0.12, "RPBE": 0.11}, "activation_over_the_host's_own_atom_eV": {"r²SCAN": -0.04, "PBEsol": -0.04, "RPBE": -0.05}, "barrier_of_the_host's_own_atom_eV": {"r²SCAN": 0.79, "PBEsol": 0.83, "RPBE": 0.7}, "vacancy's_formation_energy_with_no_guest_eV": {"r²SCAN": 2.57, "PBEsol": 2.69, "RPBE": 2.38}, "log10_of_the_hop's_rate_per_s": {"100 °C": {"r²SCAN": 1.0, "PBEsol": 0.7, "RPBE": 2.5, "spread": 1.8}, "400 °C": {"r²SCAN": 6.5, "PBEsol": 6.4, "RPBE": 7.4, "spread": 1.0}}, "in_r²SCAN": {"with_no_vacancy": {"distance_from_the_site_Å": 0.0, "neighbours": {"Si": {"count": 7, "shortest_Å": 2.7, "mean_Å": 2.84}, "Ti": {"count": 7, "shortest_Å": 2.87, "mean_Å": 3.05}}, "charge_e": 1.05, "volume_Å³": 15.3, "moment_μB": 0.0}, "at_the_start": {"neighbours": {"Si": {"count": 8, "shortest_Å": 2.72, "mean_Å": 2.91}, "Ti": {"count": 6, "shortest_Å": 2.85, "mean_Å": 3.07}}, "charge_e": 1.16, "volume_Å³": 15.6, "moment_μB": 0.0, "atoms_near": "Si -1.03 1.50 2.01; Si 2.13 1.61 -0.79; Si 1.90 -1.53 1.37; Si 0.37 -2.76 -0.30; Ti -1.48 -1.65 -1.78; Si -1.77 -1.96 1.10; Ti 1.64 1.38 1.95; Ti -0.03 1.84 -2.32; Si -1.61 2.49 -0.33; Ti -0.23 -0.85 2.96; Si -2.47 0.70 -1.73; Ti -2.98 0.39 0.81; Si 0.37 -0.47 -3.20; Ti 0.66 3.46 0.33"}, "at_the_top": {"neighbours": {"Si": {"count": 5, "shortest_Å": 2.56, "mean_Å": 2.72}, "Ti": {"count": 6, "shortest_Å": 3.02, "mean_Å": 3.31}}, "charge_e": 1.26, "volume_Å³": 17.0, "moment_μB": 0.0, "atoms_near": "Si 1.21 2.25 -0.23; Si 0.83 -1.28 2.16; Si -0.95 -2.48 0.38; Si -0.74 -0.08 -2.62; Si 1.53 -2.56 0.02; Ti -2.56 -1.16 -1.11; Ti -1.15 2.24 -1.68; Ti 0.68 1.75 2.46; Ti 0.37 -2.35 -2.27; Si -1.84 1.91 2.34"}, "moving_most_across_the_top": "the guest", "at_the_end": {"neighbours": {"Si": {"count": 7, "shortest_Å": 2.6, "mean_Å": 2.81}, "Ti": {"count": 8, "shortest_Å": 2.91, "mean_Å": 3.27}}, "charge_e": 1.35, "volume_Å³": 15.0, "moment_μB": 0.0}, "jump_Å": 2.94, "neighbours_left_behind": 8, "other_atoms_that_moved_over_1_Å": [], "band": [[0.0, 0.0], [0.2, 0.11], [0.7, 0.58], [1.4, 0.91], [2.0, 0.47], [2.5, -0.13], [2.8, -0.56], [2.9, -0.7]], "moved_with_spin": false, "rise_in_the_cell's_pressure_from_start_to_top_GPa": 0.18, "estimated_change_at_a_relaxed_volume_eV": {"barrier": 0.0}}}, {"hop": 2, "cell": 1, "between_sites_of": "Ti", "no_binding": "Beside the vacancy the guest led to an arrangement that is lower for the host's own atom too, and that gain would count as binding.", "barrier_eV": {"r²SCAN": 0.94, "PBEsol": 0.85, "RPBE": 0.87}, "end_over_start_eV": {"r²SCAN": 0.3, "PBEsol": 0.49, "RPBE": 0.36}, "substitution_energy_eV": {"r²SCAN": 0.26, "PBEsol": 0.27, "RPBE": 0.25}, "barrier_of_the_host's_own_atom_eV": {"r²SCAN": 0.69, "PBEsol": 0.48, "RPBE": 0.59}, "vacancy's_formation_energy_with_no_guest_eV": {"r²SCAN": 2.22, "PBEsol": 2.21, "RPBE": 2.04}, "log10_of_the_hop's_rate_per_s": {"100 °C": {"r²SCAN": 0.2, "PBEsol": 1.4, "RPBE": 1.1, "spread": 1.2}, "400 °C": {"r²SCAN": 6.1, "PBEsol": 6.7, "RPBE": 6.6, "spread": 0.6}}, "in_r²SCAN": {"with_no_vacancy": {"distance_from_the_site_Å": 0.0, "neighbours": {"Si": {"count": 8, "shortest_Å": 2.59, "mean_Å": 2.73}, "Ti": {"count": 8, "shortest_Å": 2.97, "mean_Å": 3.33}}, "charge_e": 1.32, "volume_Å³": 13.7, "moment_μB": 0.0}, "at_the_start": {"neighbours": {"Si": {"count": 8, "shortest_Å": 2.63, "mean_Å": 2.76}, "Ti": {"count": 6, "shortest_Å": 3.0, "mean_Å": 3.35}}, "charge_e": 1.42, "volume_Å³": 14.3, "moment_μB": 0.0, "atoms_near": "Si -1.25 0.98 2.10; Si -1.27 -2.23 0.73; Si 1.28 -0.55 -2.31; Si 1.91 1.93 0.05; Si -1.03 -0.86 -2.40; Si -2.60 0.93 0.13; Si 1.21 -2.28 1.36; Si 0.02 2.23 -1.90; Ti -0.85 2.85 0.37; Ti 0.94 -2.79 -1.12; Ti 1.07 1.87 2.58; Ti -0.37 -1.14 3.16; Ti -3.14 -1.27 -1.03; Si 2.04 -0.52 2.85"}, "at_the_top": {"neighbours": {"Si": {"count": 7, "shortest_Å": 2.55, "mean_Å": 2.76}, "Ti": {"count": 6, "shortest_Å": 2.99, "mean_Å": 3.33}}, "charge_e": 1.34, "volume_Å³": 14.7, "moment_μB": 0.0, "atoms_near": "Si 0.02 2.52 -0.37; Si -0.56 -2.24 1.09; Si -0.68 0.03 -2.54; Si 0.55 -0.21 2.68; Si 2.39 0.73 -1.24; Ti -0.89 -2.44 -1.48; Si 2.75 -0.88 0.82; Si 1.59 -2.52 -0.75; Ti 2.26 1.66 1.41; Ti -0.56 2.18 2.22; Si -2.91 -1.62 0.27; Si -2.76 1.19 1.51; Ti -1.92 -0.79 2.81; Ti 1.46 -1.19 -2.99"}, "moving_most_across_the_top": "the guest", "at_the_end": {"neighbours": {"Si": {"count": 7, "shortest_Å": 2.58, "mean_Å": 2.72}, "Ti": {"count": 7, "shortest_Å": 2.89, "mean_Å": 3.31}}, "charge_e": 1.27, "volume_Å³": 14.7, "moment_μB": 0.0}, "jump_Å": 2.67, "neighbours_left_behind": 9, "other_atoms_that_moved_over_1_Å": ["Si 1.1", "Ti 1.1"], "band": [[0.0, 0.0], [0.2, 0.14], [0.7, 0.5], [1.1, 0.67], [1.3, 0.76], [1.5, 0.78], [1.8], [2.2, 0.75], [2.4, 0.56], [2.6, 0.3], [2.7, 0.25]], "moved_with_spin": false, "rise_in_the_cell's_pressure_from_start_to_top_GPa": -0.16, "estimated_change_at_a_relaxed_volume_eV": {"barrier": -0.01}}}, {"hop": 3, "cell": 2, "between_sites_of": "Ti", "barrier_eV": {"r²SCAN": 1.19, "PBEsol": 1.16, "RPBE": 1.1}, "end_over_start_eV": {"r²SCAN": 0.43, "PBEsol": 0.59, "RPBE": 0.43}, "substitution_energy_eV": {"r²SCAN": 0.16, "PBEsol": 0.13, "RPBE": 0.16}, "binding_to_the_vacancy_eV": {"r²SCAN": 0.2, "PBEsol": 0.2, "RPBE": 0.18}, "activation_over_the_host's_own_atom_eV": {"r²SCAN": -0.09, "PBEsol": -0.09, "RPBE": -0.09}, "barrier_of_the_host's_own_atom_eV": {"r²SCAN": 1.09, "PBEsol": 1.05, "RPBE": 1.0}, "vacancy's_formation_energy_with_no_guest_eV": {"r²SCAN": 1.97, "PBEsol": 2.03, "RPBE": 1.84}, "log10_of_the_hop's_rate_per_s": {"100 °C": {"r²SCAN": -3.2, "PBEsol": -2.8, "RPBE": -1.9, "spread": 1.3}, "400 °C": {"r²SCAN": 4.2, "PBEsol": 4.5, "RPBE": 4.9, "spread": 0.7}}, "in_r²SCAN": {"with_no_vacancy": {"distance_from_the_site_Å": 0.1, "neighbours": {"Si": {"count": 6, "shortest_Å": 2.6, "mean_Å": 2.78}, "Ti": {"count": 8, "shortest_Å": 2.87, "mean_Å": 3.08}}, "charge_e": 1.15, "volume_Å³": 15.1, "moment_μB": 0.0}, "at_the_start": {"neighbours": {"Si": {"count": 6, "shortest_Å": 2.61, "mean_Å": 2.76}, "Ti": {"count": 7, "shortest_Å": 2.89, "mean_Å": 3.14}}, "charge_e": 1.3, "volume_Å³": 15.1, "moment_μB": 0.0, "atoms_near": "Si 2.15 0.24 -1.48; Si -1.29 -1.43 -1.88; Si -2.07 1.81 0.30; Si 2.33 1.37 0.64; Si -1.22 1.75 -1.89; Si -1.38 -0.90 2.33; Ti 1.02 0.26 2.70; Ti -2.85 -0.60 -0.01; Ti 0.24 2.95 1.09; Ti 2.84 -1.25 0.62; Ti 1.25 -2.06 -2.09; Ti 0.20 0.25 -3.21; Ti 1.19 2.74 -1.73; Si -1.13 1.70 2.84; Si 1.23 -3.30 0.42"}, "at_the_top": {"neighbours": {"Si": {"count": 6, "shortest_Å": 2.64, "mean_Å": 2.82}, "Ti": {"count": 6, "shortest_Å": 2.86, "mean_Å": 3.2}}, "charge_e": 1.24, "volume_Å³": 16.2, "moment_μB": 0.0, "atoms_near": "Si -1.16 0.02 -2.37; Si 1.60 -2.11 0.03; Si -1.36 0.65 2.21; Ti -2.67 0.92 -0.50; Si 1.64 -0.85 2.20; Ti 1.42 -0.73 -2.46; Si -0.86 -2.87 0.13; Ti 1.13 1.62 2.28; Ti 3.02 0.10 0.28; Si 2.03 1.55 -1.69; Si -3.08 -1.74 -0.30"}, "moving_most_across_the_top": "the guest", "at_the_end": {"neighbours": {"Si": {"count": 7, "shortest_Å": 2.6, "mean_Å": 2.74}, "Ti": {"count": 7, "shortest_Å": 2.89, "mean_Å": 3.4}}, "charge_e": 1.27, "volume_Å³": 15.3, "moment_μB": 0.0}, "jump_Å": 2.66, "neighbours_left_behind": 8, "other_atoms_that_moved_over_1_Å": [], "band": [[0.0, 0.0], [0.4, 0.3], [0.9, 0.92], [1.5, 1.17], [2.1, 0.89], [2.5, 0.46], [2.7, 0.39]], "moved_with_spin": false, "rise_in_the_cell's_pressure_from_start_to_top_GPa": 0.2, "estimated_change_at_a_relaxed_volume_eV": {"barrier": 0.0}}}, {"hop": 4, "cell": 3, "between_sites_of": "Ti", "barrier_eV": {"r²SCAN": 1.19, "PBEsol": 1.26, "RPBE": 1.11}, "end_over_start_eV": {"r²SCAN": 0.42, "PBEsol": 0.5, "RPBE": 0.38}, "substitution_energy_eV": {"r²SCAN": -0.29, "PBEsol": -0.29, "RPBE": -0.26}, "binding_to_the_vacancy_eV": {"r²SCAN": 0.08, "PBEsol": 0.1, "RPBE": 0.08}, "activation_over_the_host's_own_atom_eV": {"r²SCAN": 0.02, "PBEsol": -0.02, "RPBE": 0.01}, "barrier_of_the_host's_own_atom_eV": {"r²SCAN": 1.08, "PBEsol": 1.18, "RPBE": 1.02}, "vacancy's_formation_energy_with_no_guest_eV": {"r²SCAN": 2.47, "PBEsol": 2.56, "RPBE": 2.29}, "log10_of_the_hop's_rate_per_s": {"100 °C": {"r²SCAN": -3.2, "PBEsol": -4.2, "RPBE": -2.1, "spread": 2.1}, "400 °C": {"r²SCAN": 4.2, "PBEsol": 3.7, "RPBE": 4.8, "spread": 1.1}}, "in_r²SCAN": {"with_no_vacancy": {"distance_from_the_site_Å": 0.1, "neighbours": {"Si": {"count": 8, "shortest_Å": 2.72, "mean_Å": 2.86}, "Ti": {"count": 8, "shortest_Å": 2.94, "mean_Å": 3.39}}, "charge_e": 1.34, "volume_Å³": 15.3, "moment_μB": 0.0}, "at_the_start": {"neighbours": {"Si": {"count": 8, "shortest_Å": 2.72, "mean_Å": 2.84}, "Ti": {"count": 7, "shortest_Å": 3.17, "mean_Å": 3.45}}, "charge_e": 1.45, "volume_Å³": 15.4, "moment_μB": 0.0, "atoms_near": "Si -1.61 -0.65 -2.09; Si 0.64 2.45 -1.05; Si 2.07 1.66 0.76; Si -1.25 -2.42 -0.62; Si 0.25 -1.16 2.61; Si 1.98 -1.40 -1.59; Si 0.41 0.12 -2.93; Si -2.63 1.37 0.05; Ti -1.96 0.40 2.45; Ti 1.06 -2.98 0.44; Ti 3.32 -0.47 0.51; Ti -1.73 -2.52 1.90; Ti 2.76 1.11 -2.02"}, "at_the_top": {"neighbours": {"Si": {"count": 6, "shortest_Å": 2.57, "mean_Å": 2.8}, "Ti": {"count": 7, "shortest_Å": 3.13, "mean_Å": 3.48}}, "charge_e": 1.41, "volume_Å³": 16.3, "moment_μB": 0.0, "atoms_near": "Si 2.25 0.40 1.18; Si -2.71 0.00 0.16; Si 1.23 1.55 -1.89; Si 0.31 -0.98 -2.65; Si -1.63 -1.76 -1.64; Si 0.30 -2.19 2.10; Ti -1.70 1.06 -2.41; Ti -1.83 -0.87 2.61; Ti 2.80 -0.38 -1.83; Ti 1.99 2.80 0.30; Si -0.42 3.41 0.96; Si -2.43 2.61 0.00; Si 1.83 -2.72 -1.42"}, "moving_most_across_the_top": "the guest", "at_the_end": {"neighbours": {"Si": {"count": 6, "shortest_Å": 2.63, "mean_Å": 2.68}, "Ti": {"count": 7, "shortest_Å": 3.1, "mean_Å": 3.27}}, "charge_e": 1.39, "volume_Å³": 15.3, "moment_μB": 0.0}, "jump_Å": 2.69, "neighbours_left_behind": 9, "other_atoms_that_moved_over_1_Å": [], "band": [[0.0, 0.0], [0.1, 0.17], [0.2, 0.49], [0.7, 0.9], [1.2, 1.18], [1.6, 1.13], [1.7, 1.15], [2.2, 1.04], [2.5, 0.76], [2.6, 0.62], [2.7, 0.47]], "moved_with_spin": false, "rise_in_the_cell's_pressure_from_start_to_top_GPa": 0.45, "estimated_change_at_a_relaxed_volume_eV": {"barrier": 0.0}}}], "run_times": ["r²SCAN relaxations and elastic bands in our DFT code, for a hop into a vacancy, 4 runs (107 atoms): 23 to 32 s each on one H200.", "searches for lower electronic states, and single points in r²SCAN, PBEsol and RPBE, in our DFT code, 6 runs (107 to 108 atoms): 31 to 106 s each on one H200.", "a search for paths on the learned potential PET-MAD-S 1.6, 4 runs (107 atoms): 478 to 675 s each on 4 vCPUs (AMD EPYC, Intel Xeon).", "r²SCAN relaxations and elastic bands in our DFT code, for a hop into a vacancy, 4 runs (107 atoms): 24 to 34 s each on one H100.", "searches for lower electronic states, and single points in r²SCAN, PBEsol and RPBE, in our DFT code, 9 runs (107 to 108 atoms): 35 to 113 s each on one H100.", "r²SCAN relaxations in our DFT code, of a guest on the host's site, 4 runs (108 atoms): 206 to 490 s each on 8 vCPUs (Intel Xeon).", "r²SCAN relaxation of an element's crystal in our DFT code, 2 runs (2 atoms): 12 to 15 s each on 8 vCPUs (AMD EPYC).", "PBEsol relaxation of an element's crystal in our DFT code, 2 runs (2 atoms): 8 to 10 s each on 8 vCPUs (AMD EPYC).", "RPBE relaxation of an element's crystal in our DFT code, 2 runs (2 atoms): 8 to 11 s each on 8 vCPUs (AMD EPYC)."]}